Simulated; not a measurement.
{"formula": "BaGa2O3S", "space_group": "Imm2", "property": "quasiparticle band gap", "method": {"name": "G₀W₀ from r²SCAN, without phonons or spin–orbit coupling, but for the values that name the coupling", "program": "dft", "known_error": "In our tests on 25 oxides such as SnO₂, CaO and LaAlO₃, G₀W₀ from r²SCAN missed 12 measured band gaps by 0.4 eV on average, either way, and lay 0.3 above 13 edges of absorption."}, "notes": ["For the gap with spin–orbit coupling, each band edge is moved as the coupling moves it in r²SCAN.", "Excitons absorb light below this gap: by some tens of meV in a covalent semiconductor, by up to several tenths of an eV in an oxide, and by 1 to 4 eV where molecular ions or separate groups, such as NO₂⁻ or VO₄³⁻, hold them.", "The DFT code gives the quasiparticle levels, and our own scripts extrapolate them in plane waves and k-points and interpolate them onto a denser mesh of k-points.", "Coordinates of k are in the reciprocal axes of the conventional cell."], "caution": "Some of these results are doubtful; see the notes after them.", "structure": {"cell": {"a": 8.957, "b": 9.911, "c": 5.509}, "sites": [["Ba", "2a", 0, 0, 0], ["Ba", "2b", 0, 0.5, 0.3278], ["Ga", "8e", 0.1951, 0.1879, 0.4879], ["O", "4d", 0, 0.2017, 0.3883], ["O", "8e", 0.2176, 0.1717, 0.8188], ["S", "4c", 0.304, 0, 0.3303]], "relaxed_in": "r²SCAN", "starting_structure": "a calculated one, made by putting other elements into a structure from the Materials Project or the Crystallography Open Database and relaxing it with the learned potential PET-OMat"}, "values": {"band_gap_eV": 5.16, "gap_type": "indirect, but nearly direct", "valence_top_at": "zone-boundary point k = (0.5, 0.5, 0)", "conduction_bottom_at": "Γ", "least_direct_gap_eV": 5.22, "least_direct_gap_at": "Γ", "numerical_error_eV": 0.06, "quasiparticle_weight_at_valence_top": 0.79, "quasiparticle_weight_at_conduction_bottom": 0.83, "gap_between_the_same_states_in_r²SCAN_eV": 3.6, "gap_between_the_same_states_with_bare_exchange_eV": 11.2, "band_gap_with_spin_orbit_eV": 5.16, "least_direct_gap_with_spin_orbit_eV": 5.21}, "ground_state": {"method": "r²SCAN", "program": "dft", "energy_above_hull_meV_per_atom": 14, "band_gap_eV": 3.6, "magnetic_order": "none"}, "notes_on_the_results": {"notes": ["Other k-points, in another valley or along a flat band, lie so near an edge in energy that whether the gap is direct is too close to tell. Taken at face value, the valence band is 0.02 eV lower at a point near k = (0.64, 0.11, 0.07) than at the zone-boundary point k = (0.5, 0.5, 0).", "On 32 k-points, with the screening and the empty bands cut off at 100 eV, G₀W₀'s gap is an unconverged 5.06 eV. Extrapolating the mesh, from 16 and 32 points, changes that by −0.01 eV. Extrapolating the basis, by runs with harder PAW files and cutoffs of up to 260 eV on a coarser mesh, and by a remainder that is fitted to higher cutoffs in small cells, changes it by +0.11 eV. The numerical error is about ±0.06 eV, mostly from the basis.", "Spin–orbit coupling changes r²SCAN's gap by under 0.02 eV."]}, "run_times": {"this_property": ["G₀W₀@r²SCAN quasiparticle energies with their ground state, 4 runs (14 atoms): from 19 s (3 k-points, 615 bands, 100 eV screening cutoff) to 1.7 min (3 k-points, 1,253 bands, 165 eV screening cutoff) on 4 vCPUs (Intel Xeon), summing to 3.7 min.", "G₀W₀@r²SCAN quasiparticle energies with their ground state, 2 runs (14 atoms): 37 s (32 k-points, 615 bands, 100 eV screening cutoff) and 81 s (3 k-points, 2,404 bands, 260 eV screening cutoff) on 16 vCPUs (Intel Xeon).", "r²SCAN single point with band energies, 2 runs (14 atoms, 45 k-points): 12 s (bands at 1 k-point) and 12 s (bands at 2 k-points) on 4 vCPUs (Intel Xeon).", "r²SCAN+SOC single point with band energies (14 atoms, 45 k-points, with a search for the band edges over many further k-points): 19 s on 16 vCPUs (Intel Xeon).", "Together these used 53 vCPU-minutes."]}}